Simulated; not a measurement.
{"formula": "PdTeSe2", "space_group": "P2/c", "property": "relaxed structure and formation energy", "method": {"name": "r²SCAN", "program": "dft", "known_error": "On compounds other than oxides and halides in our tests, it missed measured formation enthalpies by 0.06 eV per atom and volumes by 1.6% on average. Its competing phases and elements may have used any of our builds. Put on one zero, their energies agreed within 0.13 meV per atom in nine of ten, but about one magnetic run in fifty ended in another state."}, "notes": ["A learned potential took the relaxation's first steps, and DFT finished it. No distortion of lower symmetry was looked for, except any that an order of spins or orbitals brings, so the crystal may be unstable against one.", "The values with spin–orbit coupling rest on a further run, with no atom moved. All the others leave it out.", "The hull is built from a list of measured and predicted phases of these elements, in the same method. Most of those were relaxed by a learned potential and then loosely by DFT, which in a few left the potential's cell as it was.", "In our tests the cohesive energies of 22 transition metals missed by 0.4 eV per atom on average, and a compound carries its elements' errors in proportion.", "The states at the Fermi level are averaged over about 0.1 eV.", "Our list of phases has no other structure of this formula, so none was compared."], "structure": {"cell": {"a": 7.877, "b": 3.913, "c": 6.32, "beta": 90.76}, "sites": [["Pd", "2e", 0, 0.2574, 0.25], ["Te", "2b", 0.5, 0.5, 0], ["Se", "4g", 0.1665, 0.2514, 0.9157]], "relaxed_in": "r²SCAN", "before_relaxation": {"source": "a calculated one from the Alexandria database", "space_group": "P2/c", "cell": {"a": 7.874, "b": 3.905, "c": 6.478, "beta": 90.58}, "sites": [["Pd", "2e", 0, 0.2549, 0.25], ["Te", "2b", 0.5, 0.5, 0], ["Se", "4g", 0.1656, 0.254, 0.9176]]}}, "values": {"formation_energy_eV_per_atom": -0.155, "energy_above_hull_meV_per_atom": 94, "cohesive_energy_eV_per_atom": 3.01, "band_gap_eV": 0.0, "states_at_fermi_level_per_eV_per_atom": 0.51, "unenhanced_sommerfeld_coefficient_mJ_per_K2_per_mol_of_atoms": 1.2, "density_g_per_cm3": 6.68, "volume_Å3_per_atom": 24.35, "magnetic_order": "none", "formation_energy_with_spin_orbit_eV_per_atom": -0.158, "band_gap_with_spin_orbit_eV": 0.0, "states_at_fermi_level_with_spin_orbit_per_eV_per_atom": 0.5, "dimensions_of_bonding": 3, "is_polar": false, "nearest_neighbours_Å": {"Pd–Se": 2.5, "Te–Se": 2.85}, "neighbours": {"Pd": "6 Se (2 at 2.50, 2 at 2.54 and 2 at 2.60 Å) [PdSe₆ octahedron, angles 80 to 99°]", "Te": "2 Se at 2.85 Å (180° apart) and 2 Te at 3.16 Å", "Se": "3 Pd (1 at 2.50, 1 at 2.54 and 1 at 2.60 Å) and 1 Te at 2.85 Å"}, "shortest_distances_of_other_pairs_Å": {"Pd–Pd": 3.69}, "lowest_mixture_of_other_formulas": [{"formula": "PdSe2", "space_group": "Pbca", "share_of_atoms": 0.625, "formation_energy_eV_per_atom": -0.325, "structure_is_from": "the Materials Project"}, {"formula": "Te2Se", "space_group": "C2", "share_of_atoms": 0.25, "formation_energy_eV_per_atom": -0.015, "structure_is_from": "our own calculations"}, {"formula": "PdTe2", "space_group": "P-3m1", "share_of_atoms": 0.125, "formation_energy_eV_per_atom": -0.334, "structure_is_from": "the Materials Project"}], "energy_above_that_mixture_meV_per_atom": 94}, "notes_on_the_results": {"notes": ["Through its 6 Se, Pd shares edges with 6 Pd. That count leaves out Te.", "The formation energy is relative to fcc Pd (ferromagnetic in r²SCAN, unlike the real metal; the moments lower that metal by about 10 meV per Pd atom), trigonal Te and trigonal Se.", "No lower state came from starting with parallel or opposed spins."]}, "run_times": {"relaxation_and_ground_state": ["The learned potential PET-MAD, first guess at the structure, which DFT may not use (8 atoms): 12 s on 4 vCPUs (Intel Xeon).", "r²SCAN single point, 8 runs (8 atoms): from 23 s (168 k-points, light settings) to 57 s (168 k-points, spin-polarised, light settings) on 4 vCPUs (Intel Xeon), summing to 4.4 min.", "r²SCAN single point, 5 runs: from 10 s (8 atoms, 448 k-points) to 13 s (16 atoms, 90 k-points, spin-polarised, light settings) on 16 vCPUs (AMD EPYC), summing to 57 s.", "r²SCAN relaxation, 2 runs (8 atoms): 18 s (448 k-points, 4 steps) and 36 s (200 k-points, 6 steps) on 16 vCPUs.", "r²SCAN single point with band energies (8 atoms, 240 k-points, bands at 304 k-points): 13 s on 16 vCPUs (AMD EPYC).", "r²SCAN single point with density of states (8 atoms, 96 k-points, 768-point k-mesh for the density of states): 11 s on 16 vCPUs (AMD EPYC).", "r²SCAN+SOC single point with density of states (8 atoms, 96 k-points, 768-point k-mesh for the density of states): 34 s on 16 vCPUs (AMD EPYC).", "Together these used 64 vCPU-minutes."]}}